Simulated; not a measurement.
{"material": "amorphous Sr₀.₈In₀.₂O₀.₆₇N₀.₂₉ on 4H-SiC", "family": "amorphous insulators on GaN and silicon carbide", "design": {"channel": "4H-SiC", "host": "Sr", "guest": "In", "share": 0.2, "nitrogen": 0.3}, "what": "one cell of amorphous Sr₀.₈In₀.₂O₀.₆₇N₀.₂₉", "formula": "In11Sr43N15O37", "method": "Quenched from the melt with the learned potential PET-MAD, which also gave the vibrations, and relaxed with its cell in r²SCAN (our DFT code). The gap with vibrations is from one snapshot, so its difference from the gap at rest is noisy. A gap is at Γ. It passes over one filled level for every 20 anions, and up to as many empty ones that are spread over fewer than ten atoms. The optical permittivity is from r²SCAN in VASP.", "check_against_measurements": {"summary": "Barriers for holes were compared with 18 photoemission values from three groups, mostly of simple oxides on GaN. A change of insulator within one group's values was 0.63 eV off, against 1.03 eV for predicting no change, but among the metal oxides alone it was hardly better than predicting no change. Barriers for electrons failed the same check (1.6 eV off, no better than no change), and oxynitrides, the interface's own dipole and the other properties are unchecked.", "properties": {"barrier for holes": {"bar": "missed, with an error in a change of 0.63 eV, where 0.5 was allowed and predicting no change gives 1.03", "least_change_taken_as_resolved": "0.65 eV"}}, "failed": {"barrier for electrons": "an error in a change of 1.63 eV, against a bar of 0.50 and 1.60 for predicting no change"}}, "known_limit": "Against 12 measured cases on GaN and SiC, ten of this method's conduction edges were within about 0.8 eV, as often high as low. MgO's was about 3 eV too low, and that of an oxide of Al and Ti 1.5 eV too high. So a change in the barrier for electrons between insulators was no better than predicting none.", "caveats": ["By our own rule, a cell is partly crystallised if its cations' strongest Bragg peak is over half a perfect crystal's. Glassy ones have 0.15 to 0.4 of it, and some lie between.", "The hybrid's gaps of these glasses can miss those of real films by about 2 eV either way. Silica's is 9.9 eV against a measured 8.9 (Afanas'ev and Stesmans, 2000), and MgO's barriers on GaN are 2.3 eV for holes and 0.1 for electrons, against a measured 1.2 and 2.8 (Supardan and colleagues, 2019)."], "quench_ps": 13.8, "partly_crystallised": false, "gap_ev": {"r2scan": 1.285, "hse06": 1.844, "dielectric_dependent_pbe0": 2.321, "dielectric_dependent_pbe0_with_vibrations": 2.251}, "cations": {"In": {"anions_around": 3.545, "median_bond_angstrom": 2.15}, "Sr": {"anions_around": 5.093, "median_bond_angstrom": 2.544}}, "largest_force_left_ev_angstrom": 0.14, "structure_from_learned_potential": {"lattice_angstrom": [[12.818, 0.0, 0.0], [0.0, 12.818, 0.0], [0.0, 0.0, 12.818]], "sites_fractional": [["O", 0.2185, 0.9711, 0.943], ["O", 0.8932, 0.0803, 0.7772], ["O", 0.4528, 0.516, 0.9345], ["Sr", 0.0046, 0.6514, 0.8863], ["N", 0.5828, 0.0966, 0.3351], ["O", 0.1734, 0.5326, 0.5269], ["Sr", 0.469, 0.0738, 0.5], ["Sr", 0.1691, 0.7019, 0.4676], ["Sr", 0.1288, 0.8009, 0.0276], ["O", 0.9843, 0.1668, 0.2508], ["Sr", 0.0992, 0.3492, 0.8523], ["Sr", 0.6444, 0.9071, 0.2673], ["N", 0.7867, 0.2264, 0.1099], ["Sr", 0.6136, 0.5541, 0.5683], ["Sr", 0.5909, 0.2022, 0.1728], ["Sr", 0.0814, 0.074, 0.8155], ["In", 0.2106, 0.9438, 0.5572], ["Sr", 0.4463, 0.7853, 0.5347], ["O", 0.7658, 0.6233, 0.1993], ["O", 0.4185, 0.7852, 0.8709], ["In", 0.125, 0.0446, 0.066], ["In", 0.7175, 0.0841, 0.4283], ["Sr", 0.4854, 0.4353, 0.103], ["Sr", 0.7967, 0.4547, 0.0886], ["N", 0.7624, 0.1397, 0.0665], ["N", 0.0937, 0.0194, 0.4611], ["Sr", 0.3591, 0.6717, 0.0096], ["O", 0.9353, 0.421, 0.2169], ["O", 0.4595, 0.6007, 0.1949], ["N", 0.6886, 0.1197, 0.9981], ["In", 0.6058, 0.4543, 0.8743], ["O", 0.9947, 0.1054, 0.9884], ["O", 0.5779, 0.7595, 0.3924], ["O", 0.7247, 0.4642, 0.4428], ["Sr", 0.0797, 0.5031, 0.1192], ["N", 0.9213, 0.3842, 0.9489], ["In", 0.8009, 0.3474, 0.5664], ["N", 0.1874, 0.3576, 0.0457], ["Sr", 0.8361, 0.2236, 0.891], ["In", 0.5284, 0.1852, 0.9316], ["N", 0.8093, 0.9613, 0.3558], ["O", 0.613, 0.7219, 0.6646], ["O", 0.4336, 0.2609, 0.5389], ["Sr", 0.6228, 0.5687, 0.3081], ["Sr", 0.9068, 0.7585, 0.1972], ["In", 0.7186, 0.7195, 0.7964], ["In", 0.3401, 0.0747, 0.8356], ["O", 0.5854, 0.9513, 0.5829], ["Sr", 0.6644, 0.7056, 0.0716], ["O", 0.0082, 0.6655, 0.0746], ["Sr", 0.7068, 0.8259, 0.5211], ["O", 0.8639, 0.9278, 0.5787], ["Sr", 0.1694, 0.9041, 0.2836], ["Sr", 0.2424, 0.8349, 0.8002], ["O", 0.4802, 0.4984, 0.4258], ["O", 0.7115, 0.884, 0.8244], ["Sr", 0.8823, 0.9419, 0.9292], ["Sr", 0.8525, 0.4908, 0.7924], ["N", 0.7165, 0.193, 0.5529], ["O", 0.8656, 0.6818, 0.7439], ["Sr", 0.1997, 0.5895, 0.717], ["Sr", 0.8859, 0.0289, 0.181], ["Sr", 0.5118, 0.9041, 0.7573], ["In", 0.2817, 0.2353, 0.0954], ["Sr", 0.1311, 0.1728, 0.3418], ["O", 0.2775, 0.8092, 0.1475], ["O", 0.7769, 0.8695, 0.0946], ["O", 0.5272, 0.8507, 0.1295], ["Sr", 0.9012, 0.5072, 0.3796], ["O", 0.2562, 0.4056, 0.7237], ["In", 0.3557, 0.5242, 0.312], ["Sr", 0.2754, 0.2236, 0.6646], ["N", 0.6959, 0.5952, 0.9063], ["Sr", 0.4199, 0.7724, 0.2633], ["O", 0.2287, 0.1897, 0.8545], ["O", 0.0262, 0.852, 0.8587], ["O", 0.3702, 0.6459, 0.6274], ["Sr", 0.5699, 0.3245, 0.4079], ["Sr", 0.0668, 0.4024, 0.6018], ["O", 0.019, 0.7858, 0.3681], ["N", 0.3214, 0.9963, 0.6752], ["Sr", 0.743, 0.024, 0.6885], ["O", 0.0368, 0.9218, 0.1399], ["Sr", 0.9716, 0.8207, 0.6838], ["O", 0.4399, 0.2191, 0.7907], ["O", 0.1502, 0.8007, 0.6279], ["O", 0.0349, 0.5072, 0.7599], ["O", 0.2007, 0.6718, 0.8967], ["O", 0.5466, 0.4617, 0.7108], ["Sr", 0.0044, 0.2706, 0.0928], ["Sr", 0.5652, 0.2792, 0.673], ["Sr", 0.3707, 0.9583, 0.0674], ["Sr", 0.8524, 0.2765, 0.3079], ["O", 0.2995, 0.8528, 0.4302], ["In", 0.9529, 0.9276, 0.4337], ["N", 0.234, 0.0946, 0.1783], ["Sr", 0.6269, 0.9349, 0.9893], ["O", 0.6142, 0.3802, 0.2286], ["N", 0.4794, 0.0265, 0.9091], ["Sr", 0.4728, 0.6313, 0.7787], ["Sr", 0.3459, 0.3603, 0.8849], ["Sr", 0.955, 0.1447, 0.5838], ["O", 0.0824, 0.2256, 0.6826], ["Sr", 0.3523, 0.465, 0.5659], ["N", 0.44, 0.2537, 0.0548], ["N", 0.938, 0.3329, 0.4711]]}, "structure_after_r2scan": {"lattice_angstrom": [[12.727, 0.282, 0.06], [0.282, 12.535, -0.273], [0.06, -0.273, 12.781]], "sites_fractional": [["O", 0.1872, 0.9515, 0.9458], ["O", 0.8968, 0.073, 0.7907], ["O", 0.4753, 0.516, 0.9354], ["Sr", 0.0503, 0.5894, 0.9243], ["N", 0.5782, 0.0945, 0.3398], ["O", 0.0668, 0.5764, 0.5337], ["Sr", 0.4651, 0.0449, 0.4937], ["Sr", 0.1783, 0.6982, 0.4659], ["Sr", 0.1235, 0.7913, 0.0311], ["O", 0.9747, 0.1772, 0.2332], ["Sr", 0.096, 0.3431, 0.8489], ["Sr", 0.6514, 0.9053, 0.258], ["N", 0.7203, 0.3221, 0.1262], ["Sr", 0.6535, 0.5434, 0.5775], ["Sr", 0.4428, 0.1794, 0.2143], ["Sr", 0.0851, 0.0764, 0.8259], ["In", 0.2116, 0.9451, 0.5593], ["Sr", 0.4505, 0.7353, 0.517], ["O", 0.7569, 0.6484, 0.1861], ["O", 0.4114, 0.7974, 0.881], ["In", 0.1211, 0.0485, 0.0791], ["In", 0.7205, 0.0746, 0.4259], ["Sr", 0.5316, 0.4224, 0.1034], ["Sr", 0.853, 0.5017, 0.097], ["N", 0.7368, 0.2214, 0.122], ["N", 0.0953, 0.0223, 0.4613], ["Sr", 0.3668, 0.6575, 0.0194], ["O", 0.9655, 0.437, 0.2363], ["O", 0.4751, 0.5962, 0.1981], ["N", 0.6965, 0.1485, 0.0591], ["In", 0.6142, 0.4489, 0.8563], ["O", 0.9885, 0.1101, 0.9995], ["O", 0.5878, 0.7701, 0.3782], ["O", 0.7413, 0.4444, 0.4206], ["Sr", 0.127, 0.5198, 0.1865], ["N", 0.921, 0.3833, 0.9416], ["In", 0.8167, 0.336, 0.5593], ["N", 0.1766, 0.3972, 0.0357], ["Sr", 0.8317, 0.2168, 0.9159], ["In", 0.5408, 0.1996, 0.947], ["N", 0.8182, 0.9458, 0.35], ["O", 0.5752, 0.7269, 0.6621], ["O", 0.4434, 0.2502, 0.535], ["Sr", 0.6354, 0.5881, 0.3123], ["Sr", 0.9079, 0.7727, 0.2069], ["In", 0.7082, 0.7171, 0.7656], ["In", 0.3516, 0.0932, 0.8296], ["O", 0.6011, 0.9639, 0.5882], ["Sr", 0.6666, 0.718, 0.044], ["O", 0.0151, 0.6441, 0.102], ["Sr", 0.7143, 0.8172, 0.5174], ["O", 0.882, 0.9017, 0.5813], ["Sr", 0.1728, 0.9058, 0.2884], ["Sr", 0.237, 0.8277, 0.7971], ["O", 0.5029, 0.5395, 0.4476], ["O", 0.7143, 0.878, 0.8229], ["Sr", 0.8933, 0.9087, 0.9104], ["Sr", 0.8514, 0.4811, 0.7916], ["N", 0.7386, 0.1849, 0.5528], ["O", 0.7958, 0.6677, 0.6292], ["Sr", 0.1834, 0.5946, 0.7077], ["Sr", 0.8738, 0.0411, 0.166], ["Sr", 0.5116, 0.9051, 0.7502], ["In", 0.2648, 0.2518, 0.0564], ["Sr", 0.0979, 0.1925, 0.3551], ["O", 0.2791, 0.7998, 0.142], ["O", 0.7882, 0.8755, 0.0776], ["O", 0.5328, 0.8574, 0.1159], ["Sr", 0.9315, 0.5127, 0.4167], ["O", 0.251, 0.4084, 0.6987], ["In", 0.3882, 0.5079, 0.3173], ["Sr", 0.2829, 0.2192, 0.6471], ["N", 0.699, 0.599, 0.8757], ["Sr", 0.4269, 0.7795, 0.2573], ["O", 0.2263, 0.1908, 0.8929], ["O", 0.0138, 0.7716, 0.8508], ["O", 0.3422, 0.6384, 0.6269], ["Sr", 0.5786, 0.3038, 0.4116], ["Sr", 0.0737, 0.3966, 0.6037], ["O", 0.0405, 0.7832, 0.36], ["N", 0.32, 0.0016, 0.6801], ["Sr", 0.7596, 0.0151, 0.6848], ["O", 0.0384, 0.9239, 0.1477], ["Sr", 0.9702, 0.7433, 0.6583], ["O", 0.4237, 0.2312, 0.7785], ["O", 0.1481, 0.8081, 0.6249], ["O", 0.0281, 0.5035, 0.7583], ["O", 0.229, 0.6471, 0.8916], ["O", 0.5379, 0.4552, 0.6972], ["Sr", 0.0154, 0.2919, 0.0925], ["Sr", 0.5727, 0.2584, 0.675], ["Sr", 0.3715, 0.931, 0.0278], ["Sr", 0.8435, 0.3005, 0.3013], ["O", 0.3129, 0.857, 0.4303], ["In", 0.9606, 0.9201, 0.436], ["N", 0.2445, 0.1198, 0.1645], ["Sr", 0.6418, 0.967, 0.9939], ["O", 0.4731, 0.3626, 0.2742], ["N", 0.4874, 0.0408, 0.908], ["Sr", 0.4561, 0.6342, 0.7781], ["Sr", 0.3473, 0.3872, 0.8775], ["Sr", 0.9662, 0.1332, 0.5922], ["O", 0.0929, 0.2176, 0.693], ["Sr", 0.3897, 0.4531, 0.5751], ["N", 0.4274, 0.2789, 0.043], ["N", 0.9621, 0.3065, 0.4689]]}, "run_times": ["r²SCAN and HSE06 on the channel's crystal in our DFT code (8 atoms): 8 s on 16 vCPUs (Intel Xeon).", "melt, quench and vibrations of the glass with PET-MAD, 6 runs (106 atoms): 1,932 to 2,002 s each on 4 vCPUs (AMD EPYC).", "r²SCAN relaxation of the glass in our DFT code, 4 runs (106 atoms): 454 to 1,324 s each on 16 vCPUs (Intel Xeon).", "levels of the glass in our DFT code, once with HSE06 and twice with dielectric-dependent PBE0, 4 runs (106 atoms): 477 to 804 s each on 16 vCPUs (Intel Xeon).", "r²SCAN relaxation of the glass in our DFT code, with no result, 2 runs: 532 to 666 s each on 16 vCPUs (Intel Xeon).", "melt and quench of the insulator on the channel with PET-MAD, 10 runs (278 atoms): 475 to 4,343 s each on 16 vCPUs (AMD EPYC, Intel Xeon).", "r²SCAN relaxation of the stack in our DFT code, 10 runs (374 atoms): 410 to 1,245 s each on 16 vCPUs (Intel Xeon)."]}